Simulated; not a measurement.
{"formula": "TiPdAuZn", "space_group": "F-43m", "property": "optical response and colour of a metal", "method": {"name": "r²SCAN", "program": "dft", "known_error": "In our tests on 21 metals, its reflectance near 633 nm missed the measured one by 4 percentage points in the median, but by 19 to 28 in copper, TiN and AuAl₂, and in an earlier test by 38 in VN."}, "notes": ["The spectrum is that of independent particles, without local fields or spin–orbit coupling. The free electrons' damping isn't calculated, but taken as 0.1 eV. The transitions between bands are smeared by 0.1 eV, and their lifetimes, which would smooth peaks and dips, are left out.", "A reflectance is a flat surface's at normal incidence, and the colour is that of its mirror reflection in daylight. They and ε are means over polarisations. The film is free-standing and has that mean ε, and the sunlight is AM1.5G. The sphere is far smaller than the wavelength, and a value for a range is a mean over photon energy. The dip is the lowest clear local minimum from 390 to 750 nm, and its place is only rough.", "r²SCAN puts the filled d bands of Au too high, so any transitions from them begin too low, in a true metal by some tenths of an eV.", "The lowest plasmon is taken as the first energy at which ε₁ rises through zero with an ε₂ under 2, or under 5 if that zero is sharp. The strongest peak of energy loss can lie far higher. Over 8 eV ε₁ often grazes zero, so the plasmon can be many eV wide, and another zero could have counted. Its energy hasn't been tested against measurement."], "values": {"unscreened_plasma_energy_of_free_electrons_eV": 4.72, "lowest_plasmon_eV": 11.75, "interband_onset_eV": null, "reflectance_percent": {"450 nm": 41, "550 nm": 47, "633 nm": 45, "650 nm": 46}, "permittivity_at_633_nm": {"ε1": 1.7, "ε2": 13}, "dip_in_reflectance": {"wavelength_nm": 460, "reflectance_percent": 41}, "interband_ε2": {"0.5 eV": 87, "0.75 eV": 44, "1 eV": 21, "1.25 eV": 16, "1.5 eV": 17, "2 eV": 13, "3 eV": 14, "5 eV": 6.9}, "colour_CIELAB": {"L*": 74, "a*": -5, "b*": 4, "C*": 7}, "sunlight_absorbed_by_an_opaque_piece_percent": 43, "daylight_through_a_10_nm_film_percent": 29, "absorption_of_a_small_sphere_in_water_um2_per_um3": {"400 to 700 nm": 16, "700 to 1350 nm": 7.6}, "mean_interband_ε2_from_800_to_2500_nm": 32}, "structure": {"cell": {"a": 6.276}, "sites": [["Ti", "4a", 0, 0, 0], ["Pd", "4c", 0.25, 0.25, 0.25], ["Au", "4d", 0.75, 0.75, 0.75], ["Zn", "4b", 0.5, 0.5, 0.5]], "relaxed_in": "r²SCAN", "starting_structure": "a calculated one from the Open Quantum Materials Database"}, "ground_state": {"method": "r²SCAN", "program": "dft", "energy_above_hull_meV_per_atom": 56, "magnetic_order": "none"}, "notes_on_the_results": {"notes": ["The mean ε₁ first rises through zero at 1.84 eV, but with an ε₂ of 14 that is too damped to count as a plasmon. The lowest zero that is sharp, or has little loss, is the plasmon at 11.75 eV.", "Up to 8 eV, the mean ε₂ of the transitions between bands has local peaks of 16 at 2.3 eV, 16 at 4.1 eV and 9.4 at 6.2 eV. It is already over 1 at 0.3 eV, the lowest energy that is looked at, so no onset is given. A clear window, in which it stays under 1 just above the plasmon, is looked for only where the plasmon lies under 5 eV.", "Between 0.5 and 5 eV, a small sphere of it in water absorbs with its most prominent peak at 2.60 eV, where its cross-section for each volume is 21 μm² per μm³ and ε is 0.54 + 12i. By 5 eV that cross-section has risen further, to 77. The sphere's plasmon needs ε₁ near −3.5 and a small ε₂."]}, "run_times": {"this_property": ["r²SCAN single point with independent-particle optics (4 atoms, 1,024 k-points, 62 bands, k·p interpolation between the k-points): 27 s on 4 vCPUs (AMD EPYC)."]}}